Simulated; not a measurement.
{"formula": "SnIrTe", "space_group": "P2_1/c", "property": "Mössbauer parameters", "of": {"nucleus": "193Ir"}, "method": {"name": "r²SCAN", "program": "dft", "known_error": "These runs use's own PAW data, which differ from the ground state's."}, "notes": ["Spin–orbit coupling is left out, which can move the gradients at and beside Sn, Ir and Te. In our tests it moved some heavy elements' by next to nothing, and Bi's in Bi₂Se₃ by over half."], "caution": "The crystal's structure or ground state is in some doubt; see the notes after the results.", "values": {"sites": {"Ir": {"isomer_shift_mm_per_s": -0.86, "quadrupole_splitting_mm_per_s": 2.19, "Vzz_1e21_V_per_m2": 14.1, "asymmetry": 0.22, "Vzz_axis": "at 88° to its shortest bond (to Sn)"}}}, "structure": {"cell": {"a": 6.692, "b": 6.634, "c": 6.822, "beta": 115.48}, "sites": [["Sn", "4e", 0.1516, 0.1512, 0.3328], ["Ir", "4e", 0.2343, 0.5025, 0.2126], ["Te", "4e", 0.3449, 0.6271, 0.6254]], "relaxed_in": "r²SCAN", "starting_structure": "a calculated one from the Alexandria database"}, "ground_state": {"method": "r²SCAN", "program": "dft", "energy_above_hull_meV_per_atom": 2, "magnetic_order": "none"}, "notes_on_the_results": {"notes": ["The parameters are for atoms at rest. Velocities are for the γ ray of 73 keV. The splitting has the sign of eQVzz, for the ground level's tabulated quadrupole moment Q of +751 mb (Stone, IAEA, INDC(NDS)-0833, 2021).", "By Löwdin's projections in the DFT code, Ir's d orbitals hold 8.19 electrons, and dxy + dx²−y² − (dxz + dyz)/2 − dz² is +0.05, with z along the axis of Vzz. These counts move charge from anions to cations, so they compare only between sites with like neighbours, and to about 0.03 electron. A positive imbalance makes Vzz more positive, but uneven p orbitals, which aren't counted, often outweigh it.", "The isomer shift is against Ir metal, from the density at the nucleus by a straight line that is fitted to the measured shifts of 7 sites. So few sites make the known error itself unsure, and five of them are complex ions, which we calculated in salts of our own choice.", "The remaining notes are on the crystal's structure and ground state.", "Without spin–orbit coupling, a narrow gap in r²SCAN of a compound of Sb, Te, Hg or Tl can be too wide as well as too narrow."]}, "run_times": {"this_property": ["r²SCAN single point with electric field gradients (12 atoms, 150 k-points): 19 s on 4 vCPUs (Intel Xeon).", "r²SCAN single point (12 atoms, 150 k-points): 33 s on 4 vCPUs (AMD EPYC).", "Together these used 3.5 vCPU-minutes."]}}